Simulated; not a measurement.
{"formula": "VIrSi", "space_group": "Pnma", "property": "plasma frequency and Fermi velocity", "method": {"name": "r²SCAN", "program": "The DFT code and BoltzTraP2 26.3.1", "known_error": "In our tests on 28 metals, its plasma frequencies missed the measured ones by 13% in the median and were mostly too high, most of all in the magnets Fe and FeSn, at 1.7 and 2.6 times the measured."}, "notes": ["BoltzTraP2 interpolated the bands from 2352 irreducible k-points. The sums over the Fermi surface are at 300 K, without spin–orbit coupling. The plasma frequency is Drude's, unscreened. All electrons are taken to have one mean free path λ, which isn't calculated. Correlations that make electrons heavier are left out.", "These are the figures of the magnetic order that is given, and can change much with that order.", "The remaining notes are on the crystal's structure and ground state.", "r²SCAN can give a metal moments that are too large, or that the real one lacks, and can choose the wrong order.", "r²SCAN's large moments on V made several metals' volumes over 5% too large in our tests."], "caution": "Some of these results are doubtful; see the notes after them.", "values": {"plasma_frequency_eV": 0.52, "rms_fermi_velocity_1e5_m_per_s": 1.67, "resistivity_times_mean_free_path_1e-16_ohm_m2": 333, "lowest_plasma_frequency_eV": 0.51, "highest_plasma_frequency_eV": 0.54, "resistivity_times_mean_free_path_along_best_axis_1e-16_ohm_m2": 319, "resistivity_times_mean_free_path_along_worst_axis_1e-16_ohm_m2": 356}, "structure": {"cell": {"a": 6.127, "b": 3.899, "c": 7.054}, "sites": [["V", "4c", 0.0242, 0.25, 0.177], ["Ir", "4c", 0.1592, 0.25, 0.5554], ["Si", "4c", 0.2732, 0.25, 0.8729]], "relaxed_in": "r²SCAN", "starting_structure": "a calculated one from the Open Quantum Materials Database"}, "ground_state": {"method": "r²SCAN", "program": "dft", "energy_above_hull_meV_per_atom": 0, "magnetic_order": "antiferromagnetic"}, "notes_on_the_results": {"notes": ["The plasma frequency is 0.54 eV along a, 0.52 along b and 0.51 along c, with a root mean square of 0.52. On their own k-mesh, these sums have 0.053 states per eV and atom at the Fermi level.", "The resistivity times λ is 319 × 10⁻¹⁶ Ω m² along a, 326 along c and 356 along b, with a harmonic mean of 333.", "In this method it has few carriers, whose number rests on a slight overlap of the bands, so these figures are only rough."]}, "run_times": {"this_property": ["r²SCAN single point with band energies, 11 runs (12 atoms, 540 k-points, spin-polarised): from 31 s (bands at 450 k-points) to 48 s (bands at 588 k-points) on 16 vCPUs (AMD EPYC), summing to 6.9 min.", "BoltzTraP2, band interpolation and Boltzmann transport, 4 runs (12 atoms, 10 bands): from 4 s (130 irreducible k-points) to 28 s (2,352 irreducible k-points) on 4 vCPUs (AMD EPYC), summing to 41 s.", "Together these used 1.9 vCPU-hours."]}}